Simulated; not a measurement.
{"formula": "Ca2AgGa7", "space_group": "P-4m2", "property": "orbital make-up of the electronic states", "method": {"name": "r²SCAN, with Löwdin's projections of the states", "program": "our DFT code", "known_error": "In our tests on 61 crystals, our DFT code and VASP agreed within 0.05 eV on a centre and 1 point on a share nine times in ten, but another choice of orbitals often changes a share by 10 to 60% of itself, and typically moves a centre by 0.1 eV, or by 0.3 for an early metal's d and 0.7 for a metal's p."}, "notes": ["Our DFT code projects the states on free atoms' orbitals, made orthogonal by Löwdin's method, and our own script averages over energy, so counts and shares are approximate.", "A shell's centre is the mean energy of the middle 80% of its filled states, over all its element's atoms, and its marks are the means around their 10% and 90% points. Its count includes its share of the bonds, so a formally empty shell has one too.", "Energies are from the Fermi level, and states are counted down to −12 eV, or −17 for Ga 4s and Ga 4p. A shell may have gaps between its marks, so its centre is a mean and needn't be a level. Weight in a distant band can pull a mark far out, and the centre too.", "Densities of states are of both spins, and are converged to about 5%, except beside narrow peaks and in dips. Those at the Fermi level are averaged over about 0.1 eV, so beside a steep edge they take in its tail.", "The rest of the states lies in shells that aren't named, such as most elements' outer s, or in no orbital, as between the atoms. Most metals' empty p shells aren't projected on, so their neighbours' counts and shares take in part of that weight.", "The empty d shell of Ca is projected on for the shares, and not for the counts.", "The d shell of Ca is wide enough to take in part of the neighbours' states, so its weight at the Fermi level can be too high."], "structure": {"cell": {"a": 4.254, "c": 10.939}, "sites": [["Ca", "2g", 0, 0.5, 0.2491], ["Ag", "1a", 0, 0, 0], ["Ga", "1b", 0.5, 0.5, 0], ["Ga", "1c", 0.5, 0.5, 0.5], ["Ga", "1d", 0, 0, 0.5], ["Ga", "2g", 0, 0.5, 0.6368], ["Ga", "2g", 0, 0.5, 0.8619]], "relaxed_in": "r²SCAN", "starting_structure": "a calculated one from the Materials Project"}, "values": {"filled_shells": {"Ag 4d": {"electrons_per_atom": 9.7, "centre_eV": -5.41, "lower_mark_eV": -6.3, "upper_mark_eV": -4.2}, "Ga 4s": {"electrons_per_atom": 1.1, "centre_eV": -6.82, "lower_mark_eV": -10.1, "upper_mark_eV": -2.3}, "Ga 4p": {"electrons_per_atom": 2.4, "centre_eV": -3.44, "lower_mark_eV": -8.2, "upper_mark_eV": -0.8}}, "states_at_the_fermi_level_per_eV_per_atom": 0.23, "mean_states_per_eV_per_atom_in_ranges_from_the_fermi_level": {"−1.5 to 0 eV": 0.35, "−0.3 to 0 eV": 0.24, "0 to 0.3 eV": 0.22, "0 to 1.5 eV": 0.3}, "shares_at_the_fermi_level_percent": {"Ga 4p": 62, "Ca 3d": 19, "Ga 4s": 10, "Ag 4d": 3, "the rest": 6}, "states_at_the_fermi_level_per_eV_per_atom_of_its_element": {"Ca 3d": 0.22, "Ag 4d": 0.066, "Ga 4s": 0.033, "Ga 4p": 0.21}}, "ground_state": {"method": "r²SCAN", "program": "our DFT code", "energy_above_hull_meV_per_atom": 0, "magnetic_order": "none"}, "notes_on_the_results": {"notes": ["Within 1.5 eV of the Fermi level the density of states, per eV and atom and averaged over about 0.1 eV, is highest (0.57) at +1.25 eV. Within 1.5 eV of the Fermi level it is lowest (0.16) at +0.90 eV."]}, "run_times": {"this_property": ["Our DFT code, r²SCAN single point with density of states, 2 runs (10 atoms, 256 k-points, 1,536-point k-mesh for the density of states): 22 to 36 s each on 16 vCPUs (AMD EPYC).", "Of these, the runs added for the analysis of the shells (methods run: r²SCAN) used 9.6 vCPU-minutes.", "Of these, the runs added for the analysis of the Fermi level (methods run: r²SCAN) used 5.9 vCPU-minutes.", "A calculation may also rest on runs that weren't added for it."]}}